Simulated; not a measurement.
{"formula": "YTaO4", "space_group": "P2/c", "property": "thermal expansion", "method": {"name": "the quasi-harmonic approximation to first order (Grüneisen's relation), by finite displacements in r²SCAN", "program": "The DFT code for the forces and stresses, with our own scripts for the phonons and their sums", "known_error": "In our test of r²SCAN on 31 insulators without moments, mostly simple and all bonded in three dimensions, the mean coefficient near 300 K was typically 9% from the measured one, and nine in ten were within 20%, while the seven whose axes were compared, all uniaxial, were typically 1 × 10⁻⁶/K off along an axis and 4 at worst, which a crystal that expands more may exceed."}, "notes": ["The phonons are frozen waves at 2 special wavevectors, in supercells of up to 48 atoms, with the crystal pulled and pushed by up to 0.8%.", "The modes and the stiffness are kept as at 0 K, so above 300 K a real crystal's coefficient usually rises further than these do.", "The full quasi-harmonic approximation, which lets the crystal soften as it swells, tends to overshoot in insulators. Here the full approximation takes each frequency as a straight line in the strain. In our test on seven cubic crystals, a fifth to a third of its rise over the first-order value came from that simplification.", "The listed modes are at the volume of 0 K, and their Grüneisen parameters are for pressure from all sides. A single mode's is less sure than a group's, above all at a low frequency.", "Left out are defects, melting and other changes of phase, and any anharmonicity beyond the modes' shift with strain.", "A mean coefficient is over the directions, and at one temperature unless a range is named. The bulk moduli are Reuss's bound. Those at 0 and 300 K are the static lattice's at those temperatures' volumes, so they have only the softening that comes from swelling. The modes are grouped by frequency, and their Grüneisen parameters are weighted by heat capacity. Those, the thermal pressures and any compliances are at the volume of 0 K with zero-point motion, and the mean coefficient is the thermal pressure over three times the modulus there.", "Wavevectors q are in the reciprocal axes of the conventional cell.", "The values leave out spin–orbit coupling.", "The remaining notes are on the crystal's structure and ground state.", "In a wide-gap oxide of Ti, V, Nb, Ta, Mo or W, the gap in r²SCAN is typically 0 to 15% below the measured edge of absorption, by our tests."], "caution": "Some of these results are doubtful; see the notes after them.", "structure": {"cell": {"a": 5.115, "b": 5.459, "c": 5.305, "beta": 96.46}, "sites": [["Y", "2e", 0, 0.234, 0.25], ["Ta", "2f", 0.5, 0.6947, 0.25], ["O", "4g", 0.2512, 0.0841, 0.5994], ["O", "4g", 0.2683, 0.4367, 0.9925]], "relaxed_in": "r²SCAN", "starting_structure": "a measured one from the Crystallography Open Database"}, "values": {"mean_linear_expansion_at_300_K_1e-6_per_K": 8.3, "expansion_by_axis_at_300_K_1e-6_per_K": {"a": 4.1, "b": 15.4, "c": 4.3}, "principal_expansions_at_300_K_1e-6_per_K": [0.1, 9.3, 15.4], "mean_linear_expansion_by_temperature_1e-6_per_K": {"100 K": 4.0, "200 K": 6.9, "300 K": 8.3, "400 K": 9.0, "500 K": 9.3, "700 K": 9.7, "1000 K": 9.9, "1300 K": null}, "mean_linear_expansion_from_300_to_1000_K_1e-6_per_K": 9.5, "fully_quasi_harmonic_expansion_at_300_K_1e-6_per_K": 8.9, "mean_gruneisen_parameter_at_300_K": 1.4, "mean_frequency_by_third_of_the_modes_cm-1": {"lowest": 149, "middle": 320, "highest": 624}, "gruneisen_parameter_by_third_of_the_modes": {"lowest": 1.7, "middle": 1.3, "highest": 0.9}, "part_of_mean_expansion_by_third_of_the_modes_1e-6_per_K": {"lowest": 4.3, "middle": 2.8, "highest": 1.2}, "thermal_pressure_at_300_K_MPa_per_K": 3.6, "zero_point_swelling_percent_of_volume": 0.66, "volume_at_300_K_Å3_per_atom": 12.4, "density_at_300_K_g_per_cm3": 7.45, "static_bulk_modulus_GPa": 151, "bulk_modulus_at_0_K_GPa": 144, "bulk_modulus_at_300_K_GPa": 138, "heat_capacity_at_constant_pressure_at_300_K_J_per_K_mol_atoms": 19.2, "specific_heat_at_300_K_J_per_g_K": 0.344, "calculated_wavevectors": [{"at": "q = (0, 1/4, 1/4)", "percent_of_zone": 50.0, "modes_as_cm-1_and_gruneisen_parameter": [[65, 2.7], [72, 0.9], [103, 1.6], [124, 1.9], [138, 2.0], [141, 2.5], [153, 1.3], [166, 1.8], [182, 2.48], [196, 1.4], [202, 1.85], [214, 1.02], [222, 1.54], [241, 2.9], [266, -0.1], [277, 1.6], [294, 1.39], [299, 1.13], [318, 1.12], [340, 0.63], [348, 1.83], [378, 1.23], [404, 1.09], [418, 1.2], [461, 1.06], [497, 0.67], [509, 0.71], [513, 0.89], [558, 1.05], [618, 1.02], [650, 0.97], [662, 0.97], [702, 0.9], [724, 0.79], [813, 0.65], [815, 0.72]]}, {"at": "q = (1/2, 1/4, −1/4)", "percent_of_zone": 50.0, "modes_as_cm-1_and_gruneisen_parameter": [[91, 1.1], [103, 1.8], [112, 1.8], [117, 1.0], [122, 1.1], [139, 1.9], [158, 1.0], [167, 2.8], [192, 2.44], [203, 1.53], [207, 1.75], [220, 1.86], [230, 1.49], [252, 0.69], [261, 1.55], [264, 1.79], [289, 2.12], [302, 1.59], [329, 2.37], [355, 0.97], [359, 0.9], [396, 0.78], [402, 0.86], [446, 0.91], [449, 1.31], [463, 1.24], [505, 0.51], [518, 0.51], [593, 1.18], [608, 1.05], [630, 0.91], [636, 0.89], [670, 0.96], [770, 0.73], [801, 0.68], [814, 0.71]]}]}, "measured": ["Measured on YTaO4 (M' monoclinic, P2/c): density 7.55 g/cm³ (lightly doped phosphor).", "Measured on YTaO4 (C2/c): linear thermal expansion coefficient 10 10⁻⁶/K (polycrystal, 298 to 1673 K, push-rod dilatometry).", "Measured: volume 12.25 Å³/atom (diffraction).", "Measured: volume 12.22 Å³/atom (diffraction)."], "ground_state": {"method": "r²SCAN", "program": "dft", "energy_above_hull_meV_per_atom": 0, "magnetic_order": "none"}, "notes_on_the_results": {"notes": ["As a check, a set that samples the zone more coarsely (4 special wavevectors, in supercells of up to 24 atoms) gives a mean coefficient of 8.3 × 10⁻⁶/K and a mean Grüneisen parameter of 1.41. In one direction the two sets' coefficients differ by up to 1.0 × 10⁻⁶/K. Both sets were chosen from the lattice alone, since none of the learned potentials could guide the choice.", "By 1300 K its length in one direction has changed by over 1.7%, beyond which this first-order theory isn't trusted. At face value, and if the crystal stays solid, its mean coefficient is 10.0 × 10⁻⁶/K at 1300 K, which isn't counted as a result.", "In the coarser set of wavevectors, the Grüneisen parameters of the groups of modes differ by up to 0.04, and their mean frequencies by up to 2%.", "Modes with a negative Grüneisen parameter cancel under 1% of what the rest adds to the mean coefficient. In the coarser set that share is 1%.", "In so low a symmetry the expansion's principal directions needn't be the cell's axes. That of the lowest coefficient lies at 41° to a, 90° to b and 42° to c, and that of the highest at 90° to a, 0° to b and 90° to c. At the rate that holds at 300 K, β changes by −0.53° for each 1000 K.", "In DFT the crystal has no imaginary mode at the wavevectors that were calculated for these numbers, at the volume that it has at rest. But in the learned potentials PET-OMAD, PET-MAD and PET-OMat, which relax the structure in place of DFT, the crystal has imaginary modes of 62i, 54i and 61i cm⁻¹ at rest or under a slight strain. None of the distortions that DFT tried, frozen in with nothing relaxed, lowers its energy noticeably. If it has a very soft mode after all, so few wavevectors miss what that adds.", "A separate calculation of its harmonic spectrum, by frozen waves, found no imaginary mode at its own wavevectors."]}, "run_times": {"this_property": ["The learned potential PET-OMAD, relaxation, and quasi-harmonic phonons in supercells (12-atom unit cell): 3.2 min on 4 vCPUs (AMD EPYC).", "The learned potential PET-MAD, relaxation, and quasi-harmonic phonons in supercells (12-atom unit cell): 4.7 min on 4 vCPUs (AMD EPYC).", "The learned potential PET-OMat, relaxation, and quasi-harmonic phonons in supercells (12-atom unit cell): 3.2 min on 4 vCPUs (AMD EPYC).", "The learned potential PET-MAD, search for soft phonons and shears in small supercells, with nothing relaxed (12-atom unit cell, 8 irreducible q-points): 41 s on 4 vCPUs (AMD EPYC).", "The learned potential PET-OMat, search for soft phonons and shears in small supercells, with nothing relaxed (12-atom unit cell, 8 irreducible q-points): 32 s on 4 vCPUs (AMD EPYC).", "r²SCAN single point, 295 runs: from 9 s (12 atoms, 280 k-points) to 34 s (48 atoms, 18 k-points) on 16 vCPUs (AMD EPYC), summing to 96 min.", "r²SCAN single point, 344 runs: from 9 s (12 atoms, 144 k-points) to 41 s (24 atoms, 40 k-points, 545 eV cutoff) on 4 vCPUs (AMD EPYC), summing to 2.4 h.", "Together these used 36 vCPU-hours."]}}